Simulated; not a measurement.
{"formula": "SrO", "space_group": "Fm-3m", "property": "an insulator's quasiparticle gap, as photoemission measures it", "method": {"name": "a repeat of G₀W₀, starting from the crystal as relaxed in r²SCAN", "program": "VASP 6.6.1", "settings": {"start": "r²SCAN"}, "as_run": ["G₀W₀ was repeated only on a coarser k-mesh and with the smaller bases, with no estimate of the repeat's own error. The corrections for finer meshes and for the largest basis are our DFT code's in both results, and are unchecked."], "by_quantity": ["band gap, least direct gap: G₀W₀ from r²SCAN"], "the_first_calculation_in_general": "One step of many-body perturbation theory corrects a starting functional's band edges for screened exchange and correlation. Excitons, phonons and spin–orbit coupling, which usually lower absorption edges, are left out. Started from r²SCAN it averaged 0.1 eV above 24 simple solids' measured gaps, and started from HSE06 0.3, scattering by 0.2. From r²SCAN, shallow filled d levels left gaps too narrow, by 1.4 eV in CuCl and 0.5 in ZnO, probably partly because our basis is incomplete. Our DFT code calculates the quasiparticle levels. Our own scripts extrapolate them in plane waves and k-points, interpolate the corrections onto the crystal's denser bands, and for heavy atoms may estimate spin–orbit coupling from its effect in r²SCAN."}, "notes": ["VASP repeated G₀W₀ from r²SCAN on the ground state's structure, with its own PAW files, on 64 k-points. VASP also repeated the runs that extrapolate the basis, up to a cutoff of 400 eV in the screening, on a coarse mesh. The corrections for finer meshes and higher cutoffs are our DFT code's."], "caution": "Some of these results are doubtful; see the notes after them.", "values": {"band_gap_by_G₀W₀_from_r²SCAN_in_eV": 5.65, "least_direct_gap_by_G₀W₀_from_r²SCAN_in_eV": 5.78, "excess_of_the_least_direct_gap_over_the_band_gap_by_G₀W₀_from_r²SCAN_in_eV": 0.13}, "structure": {"cell": {"a": 5.16}, "sites": [["Sr", "4a", 0, 0, 0], ["O", "4b", 0.5, 0.5, 0.5]], "relaxed_in": "r²SCAN", "starting_structure": "a measured one from the Crystallography Open Database"}, "notes_on_the_results": {"notes": ["Band gap by G₀W₀: 5.65 eV with VASP's runs in place of those of our DFT code, against 5.61 from our DFT code alone. The least direct gap is 5.78 eV, against 5.74.", "G₀W₀ was repeated only on a coarser k-mesh and with the smaller bases, with no estimate of the repeat's own error. The corrections for finer meshes and for the largest basis are our DFT code's in both results, and are unchecked."]}, "run_times": {"this_calculation": ["VASP, G₀W₀@r²SCAN quasiparticle energies with their ground state, 4 runs (2 atoms): from 17 s (16 k-points, 80 bands, 100 eV screening cutoff) to 83 s (16 k-points, 640 bands, 400 eV screening cutoff) on 16 vCPUs (AMD EPYC), summing to 2.6 min."]}}